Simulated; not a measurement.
{"formula": "Hf3MnFe8", "space_group": "R3m", "property": "electric field gradients and quadrupole couplings", "method": {"name": "r²SCAN", "program": "dft", "known_error": "In our tests on 74 crystals, none a known magnet or with a U, 83 quadrupole couplings lay typically 10% from the measured ones, but small ones can be far off, and in four salts with nearly degenerate d orbitals Fe's Mössbauer splittings were mostly 1.6 to 3 times too large."}, "notes": ["The gradients are for atoms at rest. Vzz is the tensor's principal value of largest size. A coupling is the size of eQVzz/h, for the isotope's tabulated quadrupole moment Q (Stone, IAEA, INDC(NDS)-0833, 2021). A site's number counts its element's sites in the structure's order.", "Spin–orbit coupling is left out, which can move the gradients at and beside Hf. In our tests it moved some heavy elements' by next to nothing, and Bi's in Bi₂Se₃ by over half.", "The gradients are those of the magnetic state, whose order, uneven filling of the orbitals or slight distortion can give a site a gradient or an asymmetry that the structure's symmetry forbids. Where it makes a site's atoms differ, the largest is given. An NQR line leaves out the hyperfine field of that order, which would split it.", "The remaining notes are on the crystal's structure and ground state.", "r²SCAN can give a metal moments that are too large, or that the real one lacks, and can choose the wrong order."], "structure": {"cell": {"a": 4.917, "c": 24.103}, "sites": [["Hf", "3a", 0, 0, 0], ["Hf", "3a", 0, 0, 0.1282], ["Hf", "3a", 0, 0, 0.5077], ["Mn", "3a", 0, 0, 0.629], ["Fe", "3a", 0, 0, 0.3156], ["Fe", "3a", 0, 0, 0.8157], ["Fe", "9b", 0.1673, 0.8327, 0.3985], ["Fe", "9b", 0.1672, 0.8328, 0.8996]], "relaxed_in": "r²SCAN", "starting_structure": "a calculated one, made by putting other elements into a structure from the Materials Project or the Crystallography Open Database and relaxing it with the learned potential PET-OMat"}, "values": {"sites": {"Hf1": {"Vzz_1e21_V_per_m2": 0.84, "asymmetry": 0.0, "isotope": "177Hf", "quadrupole_coupling_size_MHz": 68.5, "highest_NQR_line_MHz": 14.7}, "Hf2": {"Vzz_1e21_V_per_m2": -0.45, "asymmetry": 0.0, "isotope": "177Hf", "quadrupole_coupling_size_MHz": 36.4, "highest_NQR_line_MHz": 7.8}, "Hf3": {"Vzz_1e21_V_per_m2": 1.39, "asymmetry": 0.0, "isotope": "177Hf", "quadrupole_coupling_size_MHz": 113, "highest_NQR_line_MHz": 24.2}, "Mn": {"Vzz_1e21_V_per_m2": 0.0}, "Fe1": {"Vzz_1e21_V_per_m2": -5.41, "asymmetry": 0.0}, "Fe2": {"Vzz_1e21_V_per_m2": -5.98, "asymmetry": 0.0}, "Fe3": {"Vzz_1e21_V_per_m2": -6.22, "asymmetry": 0.08}, "Fe4": {"Vzz_1e21_V_per_m2": -5.31, "asymmetry": 0.05}}}, "ground_state": {"method": "r²SCAN", "program": "dft", "energy_above_hull_meV_per_atom": 0, "magnetic_order": "ferrimagnetic"}, "notes_on_the_results": {"notes": ["At Mn, Vzz is under 0.005 in size, and is counted as zero.", "At Hf1, Hf2, Hf3, Fe1, Fe2, Fe3 and Fe4, a coarser mesh of k-points may change the gradient by up to a quarter, or by 0.04 × 10²¹ V/m² where it is small."]}, "run_times": {"this_property": ["r²SCAN single point with electric field gradients, 2 runs (12 atoms, spin-polarised): 1.7 min (500 k-points) and 2.7 min (1,323 k-points) on 16 vCPUs (Intel Xeon)."]}}